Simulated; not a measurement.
{"material": "amorphous Si₈₅C₁₅ at 2.364 g/cm³", "nominal_atomic_percent": {"C": 15.0, "Si": 85.0}, "how_its_cells_were_made": "Learned potentials (NEPs) cooled 6 melts of about 100 atoms (starting temperature 2800 to 3100 K) at 6.3 to 98 K/ps, at the stated density. Of several coolings of each, the amorphous one of lowest energy was annealed by the learned potential PET-MAD. The amorphous ones were 6 from the NEP fitted to PBEsol. VASP, in r²SCAN+rVV10 without spin, then relaxed each glass's atoms at 0 K. Springs hindered gas molecules from forming while it was hot. The density is an input. So fast a quench leaves far more dangling bonds than a real film has, and the composition may really crystallise or unmix.", "cell": "Number 2 of 6. One cell's values scatter about the glass's.", "atoms_in_the_cell": {"C": 15, "Si": 85}, "structure": {"method": "A learned potential's quench, last relaxed in r²SCAN+rVV10 by our DFT code.", "cubic_cell_side_angstrom": 12.172, "positions_angstrom": {"C": [[10.02, 11.98, 3.23], [6.85, 11.75, 2.35], [11.95, 11.72, 0.72], [5.14, 9.16, 2.8], [9.15, 10.28, 0.94], [1.41, 2.17, 12.02], [7.08, 6.83, 4.08], [2.16, 0.47, 2.18], [9.24, 1.06, 0.62], [9.04, 2.73, 3.37], [11.81, 2.14, 2.47], [10.18, 11.1, 10.29], [7.36, 7.93, 1.28], [8.31, 9.51, 3.83], [6.04, 10.15, 11.91]], "Si": [[8.91, 9.92, 7.24], [6.7, 5.47, 9.41], [6.15, 7.74, 9.29], [8.34, 8.4, 10.22], [2.6, 4.21, 4.78], [1.36, 11.95, 3.71], [11.57, 4.91, 0.2], [11.77, 4.04, 2.39], [4.01, 9.4, 4.4], [1.67, 7.02, 9.93], [7.74, 9.33, 0.09], [7.33, 3.9, 6.03], [8.84, 6.27, 3.52], [2.73, 9.2, 10.4], [2.17, 6.92, 2.04], [10.58, 2.41, 9.68], [10.3, 0.47, 5.04], [10.05, 1.5, 2.33], [1.43, 0.49, 9.05], [3.57, 6.31, 5.28], [4.14, 2.57, 4.18], [6.59, 1.26, 11.1], [0.07, 1.62, 4.35], [7.55, 3.12, 2.3], [2.63, 3.31, 0.83], [9.52, 5.73, 11.56], [8.94, 6.97, 1.29], [6.02, 3.83, 3.92], [2.1, 7.91, 4.2], [2.6, 0.92, 11.13], [7.45, 10.26, 5.39], [11.86, 8.62, 12.1], [7.96, 4.12, 0.2], [10.02, 4.28, 3.99], [3.18, 11.65, 0.93], [0.91, 6.71, 0.01], [11.25, 6.77, 6.72], [3.79, 4.21, 11.23], [1.15, 10.41, 0.07], [6.94, 8.42, 3.09], [4.51, 2.15, 10.45], [9.59, 3.81, 8.0], [6.3, 11.24, 10.32], [11.16, 0.15, 9.11], [4.44, 7.45, 2.1], [8.56, 10.93, 2.61], [5.83, 0.77, 7.33], [10.61, 9.16, 10.2], [9.9, 8.39, 3.88], [4.72, 0.69, 5.31], [5.89, 7.09, 0.41], [1.98, 4.55, 9.64], [9.06, 7.46, 7.24], [0.88, 3.21, 5.97], [10.84, 11.28, 6.97], [5.96, 5.03, 11.55], [2.98, 11.33, 5.29], [0.48, 9.73, 7.08], [8.31, 1.85, 4.93], [5.47, 9.22, 6.35], [7.32, 6.41, 5.92], [2.03, 2.66, 8.02], [4.38, 2.4, 8.14], [2.49, 10.97, 7.67], [4.99, 8.74, 11.13], [5.2, 6.82, 7.0], [8.44, 10.65, 9.46], [7.32, 1.02, 1.19], [11.04, 4.43, 6.23], [10.44, 9.06, 1.64], [5.4, 6.02, 3.72], [5.63, 4.37, 7.62], [0.33, 3.32, 10.94], [6.68, 0.12, 4.23], [10.13, 11.62, 0.0], [8.82, 2.19, 11.31], [11.57, 11.04, 2.53], [12.11, 8.34, 5.19], [12.06, 8.01, 8.63], [3.66, 1.66, 2.1], [4.96, 10.89, 8.16], [0.68, 1.15, 1.23], [5.41, 10.67, 1.52], [9.01, 5.81, 9.15], [1.83, 4.68, 2.61]]}}, "density": {"method": "It's an input.", "g_per_cm3": 2.36}, "pressure": {"method": "The static pressure at that density, in r²SCAN+rVV10 by our DFT code.", "known_error": "It was within 1.5 GPa of VASP's in 19 films. It depends on the quench, and isn't a prediction of a deposited film's stress.", "gpa": -3.2}, "thermal_conductivity": {"method": "Calculated by the harmonic theory of Allen and Feldman, in r²SCAN+rVV10 without spin, by our plane-wave PAW DFT code. That relaxed the cell's atoms again at its volume, to 0.003 eV/Å, and found its force constants by perturbation theory, at 500 eV and the k-point (¼, ¼, ¼). They were interpolated to 4×4×4 wavevectors. The long-ranged forces of the Born charges are left out in this cell, where the filled and empty levels at that k-point, which may be a defect's, lie within 0.5 eV, and the levels there are smeared by 0.05 eV. A mode's diffusivity sums its couplings to the others by the heat flux, and we gave that sum's delta function a Gaussian's standard deviation of 1.2 meV, which is four spacings of the lower half of the modes. The modes have Bose–Einstein statistics, and the structure is frozen at every temperature. Anharmonicity, the long free paths of sound waves, any electrons' heat and a film's interfaces are left out.", "known_error": "It failed its check, and can read far too low. For 17 films of silicon nitride, silicon and carbon at room temperature, it gave a median 0.7 of the measured value, and 0.4 to 1.0 for eight in ten. It told them apart no better than one constant does. Hydrogenated silicon came out at a third of the measured value, and a bulk diamond-like carbon at under a tenth. Three carbon films read 0.8 to 1.5 at room temperature, and 0.4 to 0.9 at 100 K.", "cautions": ["Some of these results are doubtful; see the notes after them."], "at_300_k_w_per_m_k": 0.661, "along_x_y_and_z_at_300_k_w_per_m_k": [0.68, 0.643, 0.659], "by_temperature_w_per_m_k": {"100 K": 0.376, "150 K": 0.508, "200 K": 0.586, "250 K": 0.632, "300 K": 0.661, "400 K": 0.693, "500 K": 0.709, "600 K": 0.718}, "notes_on_the_results": {"cautions": ["In this cell, halving or doubling the Gaussian changes the value at 100 K by 11%."]}}, "run_times": ["r²SCAN+rVV10 relaxation, perturbation theory and Allen–Feldman sums in our DFT code (100 atoms): 639 s on 16 vCPUs (AMD EPYC)."]}